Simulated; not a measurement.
{"title": "I₂ breaking the last Ge–Ge back bond of (*Ge)GeI₃, on Ge(111), with one H on each top Ge atom (after 2 HI)", "sort": "cleavage of the last back bond", "process": "chemical etching, by neutral molecules or atoms in a vacuum, with no ions, light or solvent", "equation": "(*Ge)GeI₃ + I₂(g) → *GeI + GeI₄(g)", "notation": "A star marks an atom that is bound to the rest of the solid, a dot a dangling bond, and (g) one molecule or atom in the gas.", "surface": "Ge(111), with one H on each top Ge atom. On the reacting Ge atom, I took the place of H. The surface had already been through (*Ge)₃GeI + HI(g) → (*Ge)₂GeI₂ + *GeH. Then came (*Ge)₂GeI₂ + HI(g) → (*Ge)GeI₃ + *GeH. Each earlier step gave the lowest such product that a search found, whatever its barrier.", "molecules": ["I₂, iodine"], "series": [{"series": "A molecule breaks one of a surface atom's bonds (the proton's relay: none; the surface: Ge(111), with one H on each top Ge atom; the site: 1; the bond: to *Ge (a back bond); the atom's end groups: I₃; the atom's bonds to the solid: 1; the earlier steps: 2 × HI)", "what_changes": "the etchant", "here": "I₂"}, {"series": "A molecule breaks one of a surface atom's bonds (the etchant: I₂; the proton's relay: none; the atom's end groups: I₃; the atom's bonds to the solid: 1; the earlier steps: 2 × HI; the kind of bond: one to the solid)", "what_changes": "the surface and its site", "here": "Ge(111), with one H on each top Ge atom; site 1; (*Ge)GeI₃; bond to *Ge (a back bond)"}, {"series": "A molecule breaks one of a surface atom's bonds (the etchant: I₂; the proton's relay: none; the surface: Ge(111), with one H on each top Ge atom; the site: 1; the atom's end groups at first: I; the kind of bond: one to the solid; the earlier steps' gas: HI)", "what_changes": "the number of earlier steps on that atom", "here": "2, (*Ge)GeI₃, bond to *Ge (a back bond)"}, {"series": "A molecule breaks one of a surface atom's bonds (the etchant: X₂; the proton's relay: none; the surface: Ge(111), with one H on each top Ge atom; the site: 1; the bond: to *Ge (a back bond); the atom's end groups: X₃; the atom's bonds to the solid: 1; the earlier steps: 2 × HX)", "what_changes": "the halogen X", "here": "I"}], "method": {"slab": "The slab was cut from the bulk crystal, with 3 bilayers and an H-capped back. The lowest bilayer and its H are held. For this record DFT relaxed all but the 27 held atoms of the slab's 76 (Ge₅₄H₁₉I₃), in a periodic cell of 12.00 by 12.00 Å at 120° (1.25 nm²) that is 30 Å high.", "dft": "Plane-wave PAW DFT, with a cutoff of 510 eV (around which the plane waves fade out), a 2×2 mesh of k-points shifted from Γ by 0.5 and 0.5 of a step, Gaussian smearing of 0.01 eV and a dipole correction. Each gas is one molecule in a box, at the same cutoff. Structures were converged on r²SCAN+rVV10's own forces, to 0.03 eV/Å unless a doubt says otherwise, by our optimiser, in which a learned potential only chooses the next point. Each energy is then a single point with a search for lower electronic states, magnetic ones included. The values in HSE06-D3(BJ), rev-vdW-DF2 and RPBE are such single points on r²SCAN+rVV10's structures, and not those methods' own minima or saddles. RPBE has no dispersion term, so can put a state that dispersion binds, as it does a large adsorbed molecule, far too high.", "search": "Paths were searched with the potential PET-MAD (PET-MAD-S 1.6, learned from r²SCAN without spin), with D3(BJ) added. From 1 choice of reacting atoms it relaxed 95 poses with the bonds half made, tried to climb from 2 of them to saddles, and drove the bonds from 26 other starts, and found 1 path. 2 of the lowest paths were then tried in DFT. A path, or another reaction altogether, may exist. Beside those counts, a second search from 20 new starts, with another learned potential, offered DFT one further path. Paths that begin after some other reaction were refused. The lowest product was also sought by a second search, from new starts. DFT also relaxed an adsorbed form that an earlier search had met on this surface, for this step or another. That gave the adsorbed complex, in which the gas lies 5.0 Å from the nearest of the surface's reacting atoms. A further try sought open lines along which to lead the etchant to the bond, but none looked promising in PET-MAD, so DFT followed none.", "zero_point_terms": "They are harmonic, from the vibrations of 12 atoms at and around the reacting bonds, with all the others held.", "warnings": "The optimiser's points go through the program's interface for dynamics, which can warn of a trajectory's energy whenever the search jumps to an unrelated structure. A real change of electronic state at a given structure shows against its single point, and is then listed as a doubt."}, "known_errors": ["Where 17 saddles from the same search were set against experiments, mostly for small molecules on silicon and metals, r²SCAN+rVV10's energy from the gas was off by 0.38 eV on average (70% of their mean size), and too low in 16. Against seven measured activation energies of eliminations from silanes, halodisilanes and germanes in the gas, r²SCAN+rVV10 with zero-point terms was off by 0.18 eV on average (8%), and missed our mark on the changes between like reactions (0.28 eV off, or about 100% of their mean size). On those molecules ωB97M-V (7%) and CCSD(T) (5%) met our marks. The highest step of one atom's removal didn't predict the measured activation energies of eight whole etches of Si and SiO₂, and missed our mark. Three of those, all by halogens or their atoms, had a stage for which no path to a stable product was found, and the other five were off by 0.8 eV on average (about 80%).", "In a random 44 steps with a whole barrier, a harder search from another seed moved that by a mean 0.04 eV (3%), and lowered no highest saddle by over 0.05 eV, but in two it found only a barrier 0.3 or 0.5 eV (5 or 48%) higher. Of eight with a partial or stray path, it lowered one by 1.05 eV (75% of those barriers' mean). Of 11 with no barrier, it gave a saddle in one. ", "Energies are electronic ones, extrapolated to no smearing, with no zero-point, thermal or entropy terms and no spin–orbit coupling. They hold for this slab and coverage, and the slab's size wasn't varied for this case.", "A surface that earlier steps prepared may not be in its lowest form. ", "The earlier steps leave the group in a pit, where its neighbours' new atoms can press on it, and its leaving relieves that strain. "], "doubts": ["In this step both of the molecule's halves form new bonds. A step in which one atom is taken and the rest escapes as a radical wasn't searched, and may be easier.", "Some of these results are doubtful; see the notes after them."], "reacting_bonds": {"mechanism_searched": "The reacting Ge atom gains I, and the Ge atom from which it parts gains I.", "where_the_product's_search_began": "directly", "bonds_to_form": ["Ge46–I77", "Ge39–I78"], "bonds_to_break": ["I77–I78", "Ge46–Ge39"]}, "outcome": "No path for this step was found, so the barrier is unknown. The search ended thus: “The search hadn't ended after 540 DFT calculations.” The product is the lowest that a separate search with the potential found, relaxed by DFT.", "values": [{"quantity": "barrier", "definition": "No path was found.", "eV": null}, {"quantity": "adsorption energy", "definition": "The energy of the adsorbed complex less that of the reactants apart. It's negative where the gas binds, before it reacts. Only places near the reacting sites were searched.", "eV": {"r²SCAN+rVV10": -0.66, "HSE06-D3(BJ)": -0.83, "rev-vdW-DF2": -0.7, "RPBE": 0.02}, "agreement": "The slab's 3 methods with dispersion agree on the sign, and span 0.17 eV, or 26% of r²SCAN+rVV10's value.", "zero_point_term_to_add_eV": {"r²SCAN+rVV10": 0.0}}, {"quantity": "reaction energy", "definition": "The energy of the products apart less that of the reactants apart. It's negative where the step releases energy.", "eV": {"r²SCAN+rVV10": -1.11, "HSE06-D3(BJ)": -0.86, "rev-vdW-DF2": -0.91, "RPBE": -1.51}, "agreement": "The slab's 3 methods with dispersion agree on the sign, and span 0.25 eV, or 23% of r²SCAN+rVV10's value. RPBE, without dispersion, has the same sign as r²SCAN+rVV10.", "zero_point_term_to_add_eV": {"r²SCAN+rVV10": 0.01}}], "states": {"about": "All of these are r²SCAN+rVV10's, unless a key names another method. An atom's number is its place in the cell, and a bonded neighbour is any atom within about 1.3 times the sum of the covalent radii, which at a saddle can be a mere contact. Energies count from the surface before the step, with any arriving gas far away. Stiff vibrations are the harmonic ones above 1300 cm⁻¹, of the atoms around the reacting bonds alone. Bader's charges are left out where their basins were doubtful, and on a slab with covalent bonds between like atoms, where their signs can mislead. Löwdin's are on another scale, and are too positive by the electrons that their orbitals miss, as their mean shows. A slab's gap and edges are those of the whole thin slab at its k-points, surface states and underside included, so they aren't the material's own. Those points omit Γ, so they can overstate even the slab's gap, and serve only to compare states. Where a molecule has no bound empty level, its LUMO is a state of its box. The dipole is the whole cell's, and is positive where its positive end is on top.", "in_order": [{"state": "the surface before the step", "is": "a minimum", "lengths_Å": {"Ge46–Ge39": 2.65}, "stiff_vibrations_per_cm": [2080, 2084], "bonded_neighbours_Å": {"Ge39": "Ge48 2.45, Ge54 2.45, Ge30 2.60, Ge46 2.65", "Ge46": "I73 2.56, I75 2.56, I72 2.60, Ge39 2.65"}, "loewdin_charges_e": {"Ge39": 0.05, "Ge46": 0.25, "mean of all atoms": 0.03}, "gap_eV": {"r²SCAN+rVV10": 0.75, "HSE06-D3(BJ)": 1.11}, "band_edges_from_the_vacuum_eV": {"r²SCAN+rVV10": {"highest_filled": -5.37, "lowest_empty": -4.63}, "HSE06-D3(BJ)": {"highest_filled": -5.55, "lowest_empty": -4.44}}, "dipole_e_Å": -0.44}, {"state": "the arriving gas", "is": "a molecule of I₂", "lengths_Å": {"I77–I78": 2.67}, "bonded_neighbours_Å": {"I77": "I78 2.67", "I78": "I77 2.67"}, "loewdin_charges_e": {"I77": 0.04, "I78": 0.04, "mean of all atoms": 0.04}, "homo_lumo_gap_eV": {"r²SCAN+rVV10": 2.19, "HSE06-D3(BJ)": 2.99}}, {"state": "the adsorbed complex", "is": "a minimum off the path, the lowest that was found with the gas whole, which may lie at another site", "energy_eV": -0.66, "lengths_Å": {"I77–I78": 2.75, "I77–I72": 3.4, "I78–I73": 3.61}, "stiff_vibrations_per_cm": [2073, 2119], "bonded_neighbours_Å": {"I72": "Ge46 2.63", "I73": "Ge46 2.62", "I77": "I78 2.75", "I78": "I77 2.75"}, "loewdin_charges_e": {"I72": -0.05, "I73": -0.08, "I77": -0.02, "I78": -0.05, "mean of all atoms": 0.03}, "gap_eV": {"r²SCAN+rVV10": 0.54, "HSE06-D3(BJ)": 0.86}, "dipole_e_Å": -0.63}, {"state": "the surface after the step", "is": "a minimum", "lengths_Å": {"Ge39–I78": 2.66}, "stiff_vibrations_per_cm": [2064, 2066], "bonded_neighbours_Å": {"Ge39": "Ge48 2.42, Ge54 2.43, Ge30 2.58, I78 2.66", "I78": "Ge39 2.66"}, "loewdin_charges_e": {"Ge39": 0.13, "I78": -0.15, "mean of all atoms": 0.03}, "gap_eV": {"r²SCAN+rVV10": 1.25, "HSE06-D3(BJ)": 1.65}, "band_edges_from_the_vacuum_eV": {"r²SCAN+rVV10": {"highest_filled": -4.97, "lowest_empty": -3.72}, "HSE06-D3(BJ)": {"highest_filled": -5.14, "lowest_empty": -3.49}}, "dipole_e_Å": -0.16}, {"state": "the leaving gas", "is": "a molecule of GeI₄", "lengths_Å": {"Ge46–I77": 2.51}, "bonded_neighbours_Å": {"Ge46": "I72 2.51, I77 2.51, I73 2.51, I75 2.51", "I77": "Ge46 2.51"}, "loewdin_charges_e": {"Ge46": 0.4, "I77": -0.04, "mean of all atoms": 0.05}, "homo_lumo_gap_eV": {"r²SCAN+rVV10": 2.75, "HSE06-D3(BJ)": 3.45}}]}, "structures": {"about": "Positions in Å of the reacting groups and the atoms that hold them, with the vacuum along +z. The minima and saddles are r²SCAN+rVV10's. The slab is periodic in its plane, so two bonded atoms may be printed a cell apart.", "the surface before the step": "Ge30 4.00 4.69 11.80; Ge39 4.00 4.41 14.39; Ge46 4.00 5.42 16.84; Ge48 6.15 3.34 14.87; Ge54 1.86 3.34 14.87; I72 4.01 3.21 18.20; I73 2.03 6.69 17.89; I75 5.96 6.71 17.87", "the surface after the step": "Ge30 4.00 4.71 11.78; Ge39 4.00 4.38 14.33; Ge48 6.10 3.29 14.89; Ge54 1.91 3.29 14.89; I78 4.00 5.86 16.55"}, "notes_on_the_results": {"doubts": ["In the adsorbed complex the molecule comes within 2.7 Å of its periodic image, so the values are those of a crowded layer."]}, "run_times": ["r²SCAN+rVV10 relaxation, with the learned potential PET-MAD choosing the steps, 19 runs (72 to 78 atoms): 49 to 451 s each on 16 vCPUs (AMD EPYC, AMD EPYC 9755, Intel Xeon, Intel Xeon 6975P-C).", "r²SCAN+rVV10 single point, with a search for lower electronic states, 22 runs (72 to 78 atoms): 97 to 683 s each on 16 vCPUs (AMD EPYC, AMD EPYC 9755, Intel Xeon, Intel Xeon 6975P-C, Intel Xeon Platinum 8488C).", "search for the lowest product with the learned potential PET-MAD and D3(BJ), 3 runs (74 to 78 atoms): 113 to 202 s each on 16 vCPUs (AMD EPYC, Intel Xeon).", "r²SCAN+rVV10 relaxation of a molecule in the DFT code, with the learned potential PET-MAD choosing the steps, 4 runs (2 to 5 atoms): 13 to 68 s each on 8 vCPUs (AMD EPYC, AMD EPYC 9755, Intel Xeon).", "r²SCAN+rVV10 single point of a molecule in the DFT code, with a search for lower electronic states, 4 runs (2 to 5 atoms): 11 to 75 s each on 8 vCPUs (AMD EPYC, Intel Xeon).", "relaxations with the learned potential PET-MAD and D3(BJ) (76 atoms): 192 s on 8 vCPUs (AMD EPYC).", "search for the step's paths with the learned potential PET-MAD and D3(BJ), 2 runs (78 atoms): 4,070 to 5,665 s each on 16 vCPUs (AMD EPYC).", "starts for a second search with the learned potential PET-MAD and D3(BJ), 2 runs (78 atoms): 217 to 236 s each on 8 vCPUs (AMD EPYC, Intel Xeon).", "searches for saddles and their ends with a learned potential, and not DFT, 2 runs (78 atoms): 25 to 110 s each on one shared H100.", "single points on a second search's paths with the learned potential PET-MAD and D3(BJ), 2 runs (78 atoms): 41 to 61 s each on 4 vCPUs (AMD EPYC, Intel Xeon).", "r²SCAN+rVV10 search for saddles and their ends in the DFT code, with the learned potential PET-MAD choosing the steps, 2 runs (78 atoms): 1,334 to 22,009 s each on 16 vCPUs (AMD EPYC 9755, Intel Xeon).", "first guesses at the step's saddles with the learned potential PET-MAD and D3(BJ) (78 atoms): 283 s on 16 vCPUs (AMD EPYC).", "relaxations with a learned potential, and not DFT (73 atoms): 23 s on one shared H100.", "checks of the proposed structures with the learned potential PET-MAD and D3(BJ) (78 atoms): 35 s on 8 vCPUs (AMD EPYC).", "rev-vdW-DF2 single point of a molecule in the DFT code, with a search for lower electronic states, 2 runs (2 to 5 atoms): 9 to 21 s each on 8 vCPUs (AMD EPYC, AMD EPYC 9755).", "RPBE single point of a molecule in the DFT code, with a search for lower electronic states, 2 runs (2 to 5 atoms): 6 to 13 s each on 8 vCPUs (AMD EPYC, AMD EPYC 9755).", "HSE06-D3(BJ) single point of a molecule in the DFT code, with a search for lower electronic states, 2 runs (2 to 5 atoms): 19 to 60 s each on 8 vCPUs (AMD EPYC 9755).", "rev-vdW-DF2 single point, with a search for lower electronic states, 4 runs (73 to 78 atoms): 128 to 416 s each on 16 vCPUs (AMD EPYC, AMD EPYC 9755, Intel Xeon).", "RPBE single point, with a search for lower electronic states, 4 runs (73 to 78 atoms): 118 to 303 s each on 16 vCPUs (AMD EPYC, Intel Xeon, Intel Xeon Platinum 8488C).", "HSE06-D3(BJ) single point, with a search for lower electronic states, 4 runs (73 to 78 atoms): 22 to 25 s each on one H100.", "r²SCAN+rVV10 force constants by finite differences in the DFT code, 7 runs (73 to 78 atoms): 482 to 1,862 s each on 16 vCPUs (AMD EPYC, AMD EPYC 9755, Intel Xeon 6975P-C).", "r²SCAN+rVV10 force constants by finite differences in the DFT code, 2 runs (2 to 5 atoms): 20 to 137 s each on 8 vCPUs (AMD EPYC, AMD EPYC 9755).", "rev-vdW-DF2 single points on 3 structures in the DFT code, with a search for lower electronic states (78 atoms): 773 s on 16 vCPUs (Intel Xeon 6975P-C).", "RPBE single points on 3 structures in the DFT code, with a search for lower electronic states (78 atoms): 727 s on 16 vCPUs (AMD EPYC 9755).", "HSE06-D3(BJ) single points on 3 structures in the DFT code, with a search for lower electronic states (78 atoms): 79 s on one H100.", "single points of a molecule or a capped cluster in HSE06-D3(BJ), ωB97M-V, r²SCAN+rVV10, in a triple-zeta basis, in the DFT code, 2 runs (2 to 17 atoms): 4 to 42 s each on 8 vCPUs (AMD EPYC, AMD EPYC 9755).", "single points of a molecule or a capped cluster in HSE06-D3(BJ), ωB97M-V, r²SCAN+rVV10, in a triple-zeta basis, in the DFT code, 2 runs (19 atoms): 40 to 54 s each on 16 vCPUs (Intel Xeon 6975P-C).", "search for open lines to the bond with the learned potential PET-MAD and D3(BJ) (78 atoms): 202 s on 16 vCPUs (AMD EPYC)."]}